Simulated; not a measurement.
{"formula": "SrAu4In6", "space_group": "I-42m", "property": "Bader charges", "method": {"name": "r²SCAN, with Bader's analysis of the density", "program": "our DFT code", "known_error": "In our tests on over 100 crystals, our DFT code's and VASP's mean charges of an element differed by 0.01 e in the median, and by about 0.3 e at most, in perchlorates, where our DFT code's match a calculation with all the electrons."}, "notes": ["A Bader charge is not an oxidation state: in a salt it's usually smaller, and in an alloy it also counts how the atoms share the space.", "Our own script averages the atoms' charges, and gives any maximum of the density on a bond between two like atoms of a non-metal or metalloid to those atoms.", "Electrons between the atoms, as in an electride, count as an atom's unless the density has a maximum there.", "The values leave out spin–orbit coupling."], "structure": {"cell": {"a": 7.386, "c": 10.211}, "sites": [["Sr", "2a", 0, 0, 0], ["Au", "8i", 0.2109, 0.2109, 0.4057], ["In", "4c", 0, 0.5, 0], ["In", "8i", 0.1593, 0.1593, 0.6788]], "relaxed_in": "r²SCAN", "starting_structure": "a calculated one from the Alexandria database"}, "values": {"mean_charges_e": {"Sr": 1.43, "Au": -1.05, "In": 0.46}, "mean_basin_volumes_Å3": {"Sr": 20.0, "Au": 28.3, "In": 24.2}}, "ground_state": {"method": "r²SCAN", "program": "our DFT code", "energy_above_hull_meV_per_atom": 115, "magnetic_order": "none"}, "run_times": {"this_property": ["Our DFT code, r²SCAN single point with Bader charges (11 atoms, 7×7×7 k-mesh): 73 s on 4 vCPUs (Intel Xeon)."]}}